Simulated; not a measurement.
{"formula": "CaCuAgSi2", "space_group": "I-4m2", "property": "orbital make-up of the electronic states", "method": {"name": "r²SCAN, with Löwdin's projections of the states", "program": "our DFT code", "known_error": "In our tests on 61 crystals, our DFT code and VASP agreed within 0.05 eV on a centre and 1 point on a share nine times in ten, but another choice of orbitals often changes a share by 10 to 60% of itself, and typically moves a centre by 0.1 eV, or by 0.3 for an early metal's d and 0.7 for a metal's p."}, "notes": ["Our DFT code projects the states on free atoms' orbitals, made orthogonal by Löwdin's method, and our own script averages over energy, so counts and shares are approximate.", "A shell's centre is the mean energy of the middle 80% of its filled states, over all its element's atoms, and its marks are the means around their 10% and 90% points. Its count includes its share of the bonds, so a formally empty shell has one too.", "Energies are from the Fermi level, and states are counted down to −12 eV, or −17 for Si 3p. A shell may have gaps between its marks, so its centre is a mean and needn't be a level. Weight in a distant band can pull a mark far out, and the centre too.", "Densities of states are of both spins, and are converged to about 5%, except beside narrow peaks and in dips. Those at the Fermi level are averaged over about 0.1 eV, so beside a steep edge they take in its tail.", "The rest of the states lies in shells that aren't named, such as most elements' outer s, or in no orbital, as between the atoms. Most metals' empty p shells aren't projected on, so their neighbours' counts and shares take in part of that weight.", "The empty d shell of Ca is projected on for the shares, and not for the counts.", "The d shell of Ca is wide enough to take in part of the neighbours' states, so its weight at the Fermi level can be too high."], "structure": {"cell": {"a": 4.147, "c": 10.228}, "sites": [["Ca", "2a", 0, 0, 0], ["Cu", "2c", 0, 0.5, 0.25], ["Ag", "2d", 0, 0.5, 0.75], ["Si", "4e", 0, 0, 0.3869]], "relaxed_in": "r²SCAN", "starting_structure": "a calculated one from the Open Quantum Materials Database"}, "values": {"filled_shells": {"Cu 3d": {"electrons_per_atom": 9.7, "centre_eV": -3.24, "lower_mark_eV": -3.9, "upper_mark_eV": -2.1}, "Ag 4d": {"electrons_per_atom": 9.7, "centre_eV": -5.77, "lower_mark_eV": -6.7, "upper_mark_eV": -4.0}, "Si 3p": {"electrons_per_atom": 3.5, "centre_eV": -3.08, "lower_mark_eV": -6.7, "upper_mark_eV": -0.6}}, "states_at_the_fermi_level_per_eV_per_atom": 0.26, "mean_states_per_eV_per_atom_in_ranges_from_the_fermi_level": {"−1.5 to 0 eV": 0.45, "−0.3 to 0 eV": 0.29, "0 to 0.3 eV": 0.27, "0 to 1.5 eV": 0.21}, "shares_at_the_fermi_level_percent": {"Si 3p": 53, "Ca 3d": 17, "Cu 3d": 9, "Ag 4d": 6, "the rest": 16}, "states_at_the_fermi_level_per_eV_per_atom_of_its_element": {"Ca 3d": 0.22, "Cu 3d": 0.11, "Ag 4d": 0.074, "Si 3p": 0.35}}, "ground_state": {"method": "r²SCAN", "program": "our DFT code", "energy_above_hull_meV_per_atom": 41, "magnetic_order": "none"}, "notes_on_the_results": {"notes": ["Within 1.5 eV of the Fermi level the density of states, per eV and atom and averaged over about 0.1 eV, is highest (0.55) at −1.10 eV. It stays above half of that from −2.53 to −0.12 eV, which reaches beyond those 1.5 eV. Within 1.5 eV of the Fermi level it is lowest (0.15) at the upper end of that range."]}, "run_times": {"this_property": ["Our DFT code, r²SCAN single point with density of states, 2 runs (5 atoms, 9×9×9 k-mesh, 17×17×17 k-mesh for the density of states): 39 to 42 s each on 4 vCPUs (AMD EPYC).", "Of these, the runs added for the analysis of the shells (methods run: r²SCAN) used 2.6 vCPU-minutes.", "Of these, the runs added for the analysis of the Fermi level (methods run: r²SCAN) used 2.8 vCPU-minutes.", "A calculation may also rest on runs that weren't added for it."]}}